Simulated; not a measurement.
{"formula": "Sr2Fe3O3S2", "space_group": "Pbam", "property": "lattice thermal conductivity", "of": {"temperature_K": 600}, "method": {"name": "the phonons' Boltzmann equation with three-phonon, four-phonon and isotope scattering but none by spins, and wave-like tunnelling between branches, on forces from r²SCAN", "program": "The DFT code, phono3py 4.13 and FourPhonon 1.3, with our own scripts for the force constants", "known_error": "In our tests near 300 K, some in PBEsol, crystals that were too anharmonic for this method or had imaginary modes came out at 0.3 to 4 times the measured value."}, "notes": ["The crystal is taken as perfectly ordered, and any mixing of its elements on one kind of site, as in a solid solution, would usually lower the conductivity, and greatly if their masses differ widely.", "An element's sites are numbered in the order in which the structure lists them.", "Wavevectors q are in the reciprocal axes of the conventional cell.", "The remaining notes are on the crystal's structure and ground state.", "r²SCAN can choose the wrong magnetic order, or give one to a crystal that really has none.", "r²SCAN puts the magnetic metals Cr, Fe and Co too low in energy beside many of their compounds, so this crystal's energy above the hull may be too high."], "caution": "Some of these results are doubtful; see the notes after them.", "structure": {"cell": {"a": 7.653, "b": 9.904, "c": 3.922}, "sites": [["Sr", "4g", 0.0909, 0.3417, 0], ["Fe", "2a", 0, 0, 0], ["Fe", "4h", 0.2469, 0.5851, 0.5], ["O", "2d", 0, 0.5, 0.5], ["O", "4g", 0.2325, 0.091, 0], ["S", "4h", 0.1008, 0.8404, 0.5]], "relaxed_in": "r²SCAN", "starting_structure": "a calculated one from the Open Quantum Materials Database"}, "values": {"conductivity_W_per_m_K": null}, "ground_state": {"method": "r²SCAN", "program": "dft", "energy_above_hull_meV_per_atom": 74, "magnetic_order": "antiferromagnetic"}, "notes_on_the_results": {"notes": ["The conductivity isn't settled, since at 600 K the calculated widths of its phonons are on average 15.1% of their frequencies, counting none as over 100%, and we trust this perturbation theory only up to 8%. Without four-phonon scattering, whose calculated rates are unsure once they are so high, the mean width would be 7.4%. The fitted force constants give no imaginary phonon.", "The solution itself came to 0.93 W/(m K), as a mean over directions. That and the figures below may be far off, and count as no values. In our tests, crystals that were too anharmonic mostly came out at 0.4 to 0.9 times their measured conductivities, but CuI at 4 times. The force constants were fitted to the forces in 36 randomly displaced supercells, with Born charges found by perturbation theory with PBEsol+U, on the crystal as relaxed in that, with a U of 3.5 eV on Fe.", "By direction, the solution came to 0.86 W/(m K) along a, 0.74 along b and 1.18 along c.", "The forces are those of the antiferromagnetic state that was calculated, at 0 K. Its spins then have less symmetry than the crystal, so the fit averages the force constants over their domains, and misses the harmonic forces by 2.4%. Heat that the spins carry is left out, and so is their scattering of phonons. That scattering would lower the lattice's part, above all where the spins are disordered. In our test at 300 K, MnF₂, MnO and MnTe, and NiO and Fe₂O₃ with a U, came out at 0.7 to 1.4 times their measured conductivities, but Cr₂O₃ at 3.4 times.", "The heat capacity is 2.70 MJ/(m³ K). In displacements as large as classical thermal motion's, the cubic forces are 28% of the harmonic ones. The strongest bonds set that figure, which says little of a loosely held atom. Over all the modes, most of which carry little heat, the phonons' widths are on average 15.1% of their frequencies, and would be 7.4% without four-phonon scattering. Four-phonon collisions make 33% of the scattering of those that carry the heat.", "Half of the heat is carried by phonons below 101 cm⁻¹, and nine tenths below 309, in a spectrum that reaches 603 and whose widest gap runs from 340 to 391. Half is carried by free paths of over 0.95 nm, in modes that hold 2.2% of the heat capacity. Half is carried by phonons that are faster than 2.4 km/s, and half by those that live longer than 0.51 ps. These medians follow whichever modes still carry the heat, so more scattering can raise them.", "By frequency, in steps of 50 cm⁻¹ from zero, the shares of the heat are 36, 14, 16, 9, 8, 6, 2, 0 and 4%, with 5% above 450. By branch, counted from the lowest at each wavevector, the first 6 carry 10, 23, 4, 3, 2 and 2%, and the other 54 together 56%.", "These are the 8 modes with the largest shares of the heat on this mesh of 385 wavevectors, each with its number of equivalent wavevectors, its frequency, speed and lifetime, and their joint share: branch 2 at q = (1/7, 0, 0), ×2, 22 cm⁻¹, 3.5 km/s, 15 ps, 4.8%; branch 2 at q = (0, 0, 1/11), ×2, 26 cm⁻¹, 3.4 km/s, 10 ps, 4.2%; branch 2 at q = (1/7, 1/5, 0), ×4, 31 cm⁻¹, 3.3 km/s, 7.2 ps, 3.9%; branch 2 at q = (0, 1/5, 0), ×2, 23 cm⁻¹, 3.3 km/s, 12 ps, 3.8%; branch 3 at q = (1/7, 0, 0), ×2, 31 cm⁻¹, 4.8 km/s, 4.0 ps, 2.4%; branch 1 at q = (1/7, 1/5, 0), ×4, 25 cm⁻¹, 2.6 km/s, 5.3 ps, 1.8%; branch 2 at q = (0, 1/5, 1/11), ×4, 32 cm⁻¹, 3.2 km/s, 2.7 ps, 1.5%; branch 1 at q = (0, 1/5, 1/11), ×4, 31 cm⁻¹, 2.8 km/s, 3.5 ps, 1.5%. The modes nearest Γ also stand for the longer waves that the mesh misses, so their shares, and those of the lowest frequencies, depend on the mesh. The four-phonon rates are sampled at random, so the lifetime and share of a mode that is scattered mostly that way can be far off.", "It would be 54% higher without four-phonon scattering, the same with one isotope of each element, and the same by relaxation times, which treat every collision as resisting the flow. Tunnelling between modes gives 53% of it, or 0.49 W/(m K), which is left out of the shares of the heat above. Our own correction for the longest sound waves, which phono3py's mesh samples poorly, gives 5% of the conductivity. In grains of 100 nm, whose walls scatter every phonon, it is 0.89 W/(m K), or 96% as much. Of the heat in those grains, tunnelling aside, half is carried below 107 cm⁻¹ and nine tenths below 330, and the lowest three branches carry 32%. With the bulk crystal's tunnelling, the conductivity within such a grain is 0.81 W/(m K) along a, 0.71 along b and 1.15 along c. Tunnelling isn't calculated again for the mean values without four-phonon scattering, with one isotope of each element and in grains, but is held at 0.49 W/(m K).", "By the fitted force constants, the lowest optical mode at Γ is 34 cm⁻¹, with 62% of its kinetic energy on Fe (44% on Fe2 and 18% on Fe1), 17% on Sr and 14% on S; and the lowest mode of the waves that double the cell, at q = (0, 1/2, 0), is 42 cm⁻¹, moving the atoms mostly along a, with 47% of its kinetic energy on Fe (32% on Fe2 and 15% on Fe1) and 34% on Sr. Under 40 cm⁻¹ the fit can be off by tens of cm⁻¹, and can hide a weak instability.", "At 600 K its phonons are strongly damped. Heat then also shifts their frequencies, which is left out, and can change the value by a third or more.", "A separate calculation of its harmonic spectrum, by frozen waves, found no imaginary mode at its own wavevectors.", "The remaining notes are on the crystal's structure and ground state.", "In its magnetic order, a distortion shifts atoms by up to 0.08 Å, which is averaged out in the structure that is given.", "Without a U, the gap in r²SCAN of a compound with moments on an open d shell can be several times too narrow."]}, "run_times": {"this_property": ["Drawing of randomly displaced supercells: 4 s on 4 vCPUs (AMD EPYC).", "r²SCAN single point, 40 runs (spin-polarised): from 78 s (120 atoms, 4 k-points) to 11 min (200 atoms, 9 k-points) on 16 vCPUs (AMD EPYC), summing to 2.8 h.", "PBEsol+U single point, 3 runs (40 atoms, spin-polarised): from 19 s (18 k-points) to 44 s (60 k-points) on 16 vCPUs (AMD EPYC), summing to 94 s.", "PBEsol+U search for the lowest filling of the orbitals (40 atoms, 9 k-points, spin-polarised, light settings): 69 s on 16 vCPUs (AMD EPYC).", "PBEsol+U relaxation (40 atoms, 18 k-points, spin-polarised, 6 steps): 51 s on 16 vCPUs (AMD EPYC).", "PBEsol+U single point with band energies, 3 runs (40 atoms, 60 k-points, spin-polarised): from 59 s (bands at 17 k-points) to 2.2 min (bands at 60 k-points) on 16 vCPUs (AMD EPYC), summing to 5.0 min.", "PBEsol+U DFPT permittivity and Born charges with their ground state (40 atoms, 36 k-points, 192-point k-mesh for the field's response in a reduced basis, spin-polarised): 17 min on 32 vCPUs (AMD EPYC).", "phono3py and FourPhonon, phonon Boltzmann transport with three-phonon scattering and randomly sampled four-phonon processes, after a fit of force constants to given forces (20 atoms, 385 three-phonon q-points): 3.4 min on 16 vCPUs (Intel Xeon).", "Together these used 57 vCPU-hours."]}}